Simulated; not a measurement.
{"formula": "Ta4MnFe3", "space_group": "P4/mmm", "property": "plasma frequency and Fermi velocity", "method": {"name": "r²SCAN", "program": "The DFT code and BoltzTraP2 26.3.1", "known_error": "In our tests on 28 metals, its plasma frequencies missed the measured ones by 13% in the median and were mostly too high, most of all in the magnets Fe and FeSn, at 1.7 and 2.6 times the measured."}, "notes": ["BoltzTraP2 interpolated the bands from 1104 irreducible k-points. The sums over the Fermi surface are at 300 K, without spin–orbit coupling. The plasma frequency is Drude's, unscreened. All electrons are taken to have one mean free path λ, which isn't calculated. Correlations that make electrons heavier are left out.", "These are the figures of the magnetic order that is given, and can change much with that order.", "The remaining notes are on the crystal's structure and ground state.", "r²SCAN puts the magnetic metals Cr, Fe and Co too low in energy beside many of their compounds, so one that has been made can seem unstable, most of all where that element is among its competing phases.", "r²SCAN can give a metal moments that are too large, or that the real one lacks, and can choose the wrong order."], "structure": {"cell": {"a": 3.054, "c": 12.262}, "sites": [["Ta", "2g", 0, 0, 0.1238], ["Ta", "2g", 0, 0, 0.3743], ["Mn", "1c", 0.5, 0.5, 0], ["Fe", "1d", 0.5, 0.5, 0.5], ["Fe", "2h", 0.5, 0.5, 0.2479]], "relaxed_in": "r²SCAN", "starting_structure": "a calculated one from the Alexandria database"}, "values": {"plasma_frequency_eV": 4.37, "rms_fermi_velocity_1e5_m_per_s": 4.5, "resistivity_times_mean_free_path_1e-16_ohm_m2": 12.6, "lowest_plasma_frequency_eV": 3.49, "highest_plasma_frequency_eV": 4.74, "resistivity_times_mean_free_path_along_best_axis_1e-16_ohm_m2": 10.5, "resistivity_times_mean_free_path_along_worst_axis_1e-16_ohm_m2": 20.8, "spin_polarisation_of_current_percent": 32}, "ground_state": {"method": "r²SCAN", "program": "dft", "energy_above_hull_meV_per_atom": 35, "magnetic_order": "ferromagnetic"}, "notes_on_the_results": {"notes": ["The plasma frequency is 4.74 eV in the ab plane and 3.49 along c, with a root mean square of 4.37.", "The resistivity times λ is 10.5 × 10⁻¹⁶ Ω m² in the ab plane and 20.8 along c, with a harmonic mean of 12.6.", "The mean plasma frequency is 3.55 eV for the majority spin and 2.54 eV for the minority spin, which add in squares. In these sums the two spins have 0.41 and 0.10 states per eV and atom, with root-mean-square velocities of 4.09 and 5.90 × 10⁵ m/s. With one relaxation time, the current's spin polarisation is 32%, in favour of the majority spin."]}, "run_times": {"this_property": ["r²SCAN single point with band energies, 8 runs (8 atoms, 768 k-points, spin-polarised): from 9 s (bands at 84 k-points) to 18 s (bands at 552 k-points) on 16 vCPUs (AMD EPYC), summing to 1.9 min.", "BoltzTraP2, band interpolation and Boltzmann transport, 4 runs (8 atoms, 13 bands): from 7 s (432 irreducible k-points) to 19 s (1,104 irreducible k-points) on 4 vCPUs (AMD EPYC), summing to 44 s.", "Together these used 34 vCPU-minutes."]}}